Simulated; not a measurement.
{"formula": "YHfGa3", "space_group": "Cmcm", "property": "optical response and colour of a metal", "method": {"name": "r²SCAN", "program": "dft", "known_error": "In our tests on 21 metals, its reflectance near 633 nm missed the measured one by 4 percentage points in the median, but by 19 to 28 in copper, TiN and AuAl₂, and in an earlier test by 38 in VN."}, "notes": ["The spectrum is that of independent particles, without local fields or spin–orbit coupling. The free electrons' damping isn't calculated, but taken as 0.1 eV. The transitions between bands are smeared by 0.1 eV, and their lifetimes, which would smooth peaks and dips, are left out.", "A reflectance is a flat surface's at normal incidence, and the colour is that of its mirror reflection in daylight. They and ε are means over polarisations. The film is free-standing and has that mean ε, and the sunlight is AM1.5G. The sphere is far smaller than the wavelength, and a value for a range is a mean over photon energy.", "The lowest plasmon is taken as the first energy at which ε₁ rises through zero with an ε₂ under 2, or under 5 if that zero is sharp. The strongest peak of energy loss can lie far higher. Over 8 eV ε₁ often grazes zero, so the plasmon can be many eV wide, and another zero could have counted. Its energy hasn't been tested against measurement."], "values": {"unscreened_plasma_energy_of_free_electrons_eV": 3.5, "least_unscreened_plasma_energy_over_polarisations_eV": 2.15, "polarisation_of_plasmon_and_onset": "along c", "lowest_plasmon_eV": 14.43, "interband_onset_eV": null, "reflectance_percent": {"450 nm": 44, "550 nm": 45, "633 nm": 48, "650 nm": 48}, "permittivity_at_633_nm": {"ε1": 2.2, "ε2": 16}, "interband_ε2": {"0.5 eV": 35, "0.75 eV": 30, "1 eV": 24, "1.25 eV": 22, "1.5 eV": 20, "2 eV": 15, "3 eV": 13, "5 eV": 11}, "colour_CIELAB": {"L*": 73, "a*": 2, "b*": 2, "C*": 3}, "sunlight_absorbed_by_an_opaque_piece_percent": 49, "daylight_through_a_10_nm_film_percent": 30, "width_of_hyperbolic_range_eV": 0.0, "absorption_of_a_small_sphere_in_water_um2_per_um3": {"400 to 700 nm": 15, "700 to 1350 nm": 6.3}, "mean_interband_ε2_from_800_to_2500_nm": 25}, "structure": {"cell": {"a": 3.992, "b": 24.753, "c": 3.999}, "sites": [["Y", "4c", 0, 0.0761, 0.25], ["Hf", "4c", 0, 0.7929, 0.25], ["Ga", "4c", 0, 0.3763, 0.25], ["Ga", "4c", 0, 0.4745, 0.25], ["Ga", "4c", 0, 0.6825, 0.25]], "relaxed_in": "r²SCAN", "starting_structure": "a calculated one from the Alexandria database"}, "ground_state": {"method": "r²SCAN", "program": "dft", "energy_above_hull_meV_per_atom": 47, "magnetic_order": "none"}, "notes_on_the_results": {"notes": ["The free electrons' plasma energy is 3.50 eV (3.5 along a, 2.1 along b and 4.5 along c). The plasmon is given for light polarised along c, where the crystal conducts best. That polarisation's ε₁ first rises through zero at 1.00 eV, but with an ε₂ of 21 that is too damped to count as a plasmon. The lowest zero that is sharp, or has little loss, is the plasmon at 14.43 eV.", "For light polarised along c, the ε₂ of the transitions between bands is already over 1 at 0.3 eV, the lowest energy that is looked at, so no onset is given. A clear window, in which it stays under 1 just above the plasmon, is looked for only where the plasmon lies under 5 eV.", "At 633 nm, by axis, ε is 7.8 + 11i along a, 1.9 + 20i along b and −3.1 + 17i along c. Depending on the polarisation, it reflects 37% along a, 52% along b and 54% along c, a contrast of 17 points.", "The absorption of a small sphere of it in water has no strong, clear peak between 0.5 and 5 eV, but rises to 45 μm² per μm³ by 5 eV. The sphere's plasmon needs ε₁ near −3.5 and a small ε₂.", "From 0.45 eV to 1.06 eV, ε₁ is negative for one polarisation and positive for another, and that is the widest of several such stretches. But to count as hyperbolic it has to be larger in size than ε₂ in both, and no such range is 0.05 eV wide. Within that stretch it comes nearest at 0.64 eV, where ε is −17 + 30i along a, 16 + 47i along b and −31 + 30i along c."]}, "run_times": {"this_property": ["r²SCAN single point with independent-particle optics (10 atoms, 432 k-points, 156 bands, k·p interpolation between the k-points): 2.2 min on 4 vCPUs (AMD EPYC)."]}}